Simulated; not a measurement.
{"molecule": "TiF2(NMe2)", "what": "The cross section and rate for the ionisation of (dimethylamido)difluorotitanium by electrons, with its polarisability, in the gas", "formula": "C2H6F2NTi", "ligands": {"NMe2": "dimethylamido"}, "about": "Each species is calculated as one molecule in vacuum, in its lowest form found. Molecules are chosen to fill series, and some have never been made.", "series": ["The ions of MF2(NMe2), in the gas", "The ions of Ti(NMe2)X2, in the gas", "The ions of TiF2X, in the gas", "The ions of TiFₙ(NMe2), in the gas", "The ions of TiF₃₋ₙ(NMe2)ₙ, in the gas", "The ions of TiF2(NMe2)ₙ, in the gas"], "method": {"structure": "The lowest form found of the neutral, a doublet, from starts that the learned potential OrbMol-v2 proposed. It was relaxed in ωB97X-D3(BJ), in PySCF.", "cross_section": "The binary-encounter-Bethe (BEB) model of Kim and Rudd (Phys. Rev. A 50, 3954), a formula with no fitted constant, on the binding and kinetic energies of Hartree–Fock orbitals from PySCF 2.15.1. Those are in def2-TZVP. The level with the largest share (82%) of the orbital that ωB97X-D3(BJ)'s ion lacks is moved to ωB97M-V's vertical ionisation energy, as is any that lies above that, and the others keep Hartree–Fock's energies, which are often too deep. The rates depend strongly on those levels, so they're rougher than the peak. It's the total over all the ions that a collision gives, but leaves out excitation followed by autoionisation. Orbitals of like energies are listed together. Atoms beyond Ne have that basis uncontracted, and SBKJC core potentials, after Huo and Kim (Chem. Phys. Lett. 319, 576). Ionisation from those cores is left out.", "on_G₀W₀'s_levels": "The same sum, on ωB97X-D3(BJ)'s orbitals in that basis, with their binding energies from PySCF's G₀W₀ (density-fitted, by analytic continuation), and with no level moved. Each estimates a band of the photoelectron spectrum, without spin–orbit coupling, though beyond about 20 eV a real band often breaks up into satellites. Levels that DFT puts deeper than 40 eV only keep DFT's energies, and are marked so. A level's make-up is Löwdin's, in the free atoms' orbitals. Each spin has levels of its own, which only roughly stand for the ion's multiplets.", "dipole_and_polarisability": "ωB97M-V without its VV10 term, in PySCF, with all electrons in x2c-TZVPPall and diffuse functions. The polarisability is the electronic part alone, from the dipole in small static fields."}, "checks_against_measurements": ["On 1 measured peak cross section of a transition metal's compound, BEB on Hartree–Fock's levels is off by 0.30 Å² (2.0%), but that is too few to judge. BEB on G₀W₀'s levels is off by 9.7%.", "The rates, and the cross sections away from the peak, aren't checked.", "On 23 measured first photoelectron bands of transition metals' compounds (mostly closed shells), G₀W₀ is off by a mean of 0.25 eV (2.6%) and at most 0.7 eV, which passes the limit of 5% that was set beforehand. Their deeper levels aren't checked.", "On 16 measured polarisabilities (of hydrides, halides, three metallocenes and OsO4), ωB97M-V is off by a mean of 0.31 Å³ (3.6%), which passes the limit of 6% that was set beforehand, as do its trends. It had no case like this one, so this counts as unchecked."], "doubts": ["Some of these results are doubtful; see the notes after them."], "vertical_ionisation_energy_eV": {"ωB97M-V": 7.82, "PBE0-D3(BJ)": 7.7, "r²SCAN-D4": 7.41, "B2GP-PLYP-D3(BJ)": 7.46, "CCSD(T)": 7.8}, "Hartree–Fock_orbitals_[binding_eV,kinetic_eV,electrons]": [[9.8, 40.7, 1], [10.1, 41.5, 1], [11.5, 80.1, 1, "moved to the ionisation energy"], [12.9, 45.6, 1], [13.3, 62.1, 1], [14.3, 34.3, 2], [15.0, 27.6, 2], [16.3, 65.9, 2], [16.7, 57.7, 2], [16.7, 79.5, 6], [17.1, 26.3, 2], [17.3, 78.6, 2], [17.4, 42.8, 2], [17.9, 71.7, 2], [22.8, 41.0, 2], [26.2, 36.9, 2], [32.3, 47.6, 2], [41.0, 107.1, 4], [49.3, 66.5, 1], [51.0, 64.9, 2], [52.6, 65.6, 3], [80.6, 37.2, 1], [82.5, 37.3, 1], [306.3, 435.9, 4], [422.9, 601.9, 2], [714.2, 1013.4, 4]], "BEB_cross_section_Å²": {"8 eV": 0.0103, "10 eV": 0.145, "12 eV": 0.493, "15 eV": 1.11, "20 eV": 3.17, "30 eV": 7.01, "50 eV": 10.7, "70 eV": 11.9, "100 eV": 12.2, "200 eV": 10.4, "500 eV": 6.51, "1000 eV": 4.05}, "its_peak": {"eV": 92, "Å²": 12.2}, "BEB_rate_coefficient_for_Maxwellian_electrons_m³_per_s": {"kT = 2 eV": {"value": 2.7e-16, "with_the_methods'_highest_and_lowest_ionisation_energies": [2.7e-16, 3.1e-16]}, "kT = 3 eV": {"value": 1.9e-15, "with_the_methods'_highest_and_lowest_ionisation_energies": [1.9e-15, 2e-15]}, "kT = 5 eV": {"value": 1.2e-14, "with_the_methods'_highest_and_lowest_ionisation_energies": [1.2e-14, 1.3e-14]}, "kT = 10 eV": {"value": 7e-14, "with_the_methods'_highest_and_lowest_ionisation_energies": [7e-14, 7.1e-14]}}, "on_G₀W₀'s_levels": {"G₀W₀_levels_[binding_eV,kinetic_eV,electrons,make-up]": [[8.0, 85.3, 1, "74% Ti 3d"], [9.3, 45.1, 2, "62% N 2p"], [12.0, 52.0, 2, "41% N 2p"], [13.6, 40.6, 2, "48% C 2p, 29% H 1s"], [14.2, 80.0, 4, "91% F 2p"], [14.4, 30.0, 2, "57% C 2p, 37% H 1s"], [14.6, 80.8, 6, "86% F 2p"], [15.3, 83.9, 2, "84% F 2p"], [15.7, 39.0, 2, "43% C 2p, 26% N 2p"], [16.0, 26.8, 2, "52% C 2p, 25% H 1s"], [16.4, 31.3, 2, "47% C 2p, 22% H 1s"], [20.5, 42.1, 2, "31% H 1s, 22% C 2s"], [23.4, 38.2, 2, "48% C 2s, 31% H 1s"], [27.8, 48.4, 2, "42% N 2s, 26% C 2s"], [35.0, 108.9, 4, "90% F 2s"], [43.3, 65.7, 1, "100% Ti 3p", "DFT's"], [44.7, 64.5, 4, "96% Ti 3p", "DFT's"], [45.3, 64.5, 1, "94% Ti 3p", "DFT's"], [69.7, 36.8, 2, "98% Ti 3s", "DFT's"], [280.4, 435.5, 4, "99% C 1s", "DFT's"], [392.2, 601.4, 2, "100% N 1s", "DFT's"], [672.7, 1012.9, 4, "100% F 1s", "DFT's"]], "BEB_cross_section_Å²": {"10 eV": 0.195, "12 eV": 0.565, "15 eV": 1.43, "20 eV": 4.24, "30 eV": 8.6, "50 eV": 12.6, "70 eV": 13.9, "100 eV": 14.0, "200 eV": 11.9, "500 eV": 7.35, "1000 eV": 4.55}, "its_peak": {"eV": 88, "Å²": 14.1}, "BEB_rate_coefficient_for_Maxwellian_electrons_m³_per_s": {"kT = 2 eV": 3.3e-16, "kT = 3 eV": 2.4e-15, "kT = 5 eV": 1.6e-14, "kT = 10 eV": 8.6e-14}, "agreement": "Its first level, at 8.00 eV, is 2% above ωB97M-V's vertical ionisation energy. Its peak is 16% above that on Hartree–Fock's levels, and its rate at kT = 3 eV is 28% above theirs."}, "in_ωB97M-V": {"dipole_moment_D": 2.84, "mean_polarisability_Å³": 10.4}, "atoms_in_ωB97X-D3(BJ)_Å": "Ti 0.000 0.000 0.000; F 0.977 -1.473 0.333; F 0.489 1.383 -1.039; C -2.204 -0.923 1.699; N -1.683 0.106 0.816; C -2.593 1.223 0.634; H -3.141 -1.341 1.307; H -2.405 -0.518 2.699; H -1.485 -1.740 1.801; H -2.811 1.714 1.592; H -2.157 1.967 -0.037; H -3.544 0.888 0.201", "notes_on_the_results": {"doubts": ["In the reference determinant of CCSD(T), TiF2(NMe2)⁺ at the neutral's structure is a mixture of spins (⟨S²⟩ is 0.53, against 0.00 for a pure singlet), which makes CCSD(T) less sure."]}, "run_times": ["ωB97X-D3(BJ) relaxations of a neutral species, with its vibrations, and its single points in four functionals and with spin–orbit coupling, and its ions at that structure, its Hartree–Fock orbitals and its dipole in small fields, in PySCF (12 atoms): 1,166 s on 8 vCPUs (AMD EPYC).", "ωB97X-D3(BJ) single points of a neutral and its cation, with the neutral's Hartree–Fock orbitals and G0W0 levels, in PySCF (12 atoms): 199 s on 4 vCPUs (AMD EPYC)."]}